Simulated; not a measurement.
{"formula": "BaSrSn", "space_group": "Pnma", "property": "Mössbauer parameters", "of": {"nucleus": "119Sn"}, "method": {"name": "r²SCAN", "program": "dft", "known_error": "In our tests its isomer shifts missed 27 measured ones by 0.12 mm/s on average, and its splittings were typically a quarter off, and too large for tin(II)."}, "notes": ["The parameters are for atoms at rest. Velocities are for the γ ray of 23.87 keV. The splitting has the sign of eQVzz, for the excited level's tabulated quadrupole moment Q of −132 mb (Stone, IAEA, INDC(NDS)-0833, 2021).", "The isomer shift is against CaSnO₃ or SnO₂, from the density at the nucleus by a straight line that is fitted to the measured shifts of 27 sites. How well it ranks similar crystals hasn't been tested.", "Spin–orbit coupling is left out, which can move the gradients at and beside Sn. In our tests it moved some heavy elements' by next to nothing, and Bi's in Bi₂Se₃ by over half."], "caution": "The crystal's structure or ground state is in some doubt; see the notes after the results.", "structure": {"cell": {"a": 8.239, "b": 5.645, "c": 10.618}, "sites": [["Ba", "4c", 0.1676, 0.25, 0.0782], ["Sr", "4c", 0.0168, 0.25, 0.6801], ["Sn", "4c", 0.2336, 0.25, 0.3985]], "relaxed_in": "r²SCAN", "starting_structure": "a calculated one from the Open Quantum Materials Database"}, "values": {"sites": {"Sn": {"isomer_shift_mm_per_s": 1.94, "quadrupole_splitting_mm_per_s": -0.17, "Vzz_1e21_V_per_m2": 1.89, "asymmetry": 0.77, "Vzz_axis": "towards a neighbouring Sr"}}}, "ground_state": {"method": "r²SCAN", "program": "dft", "energy_above_hull_meV_per_atom": 73, "magnetic_order": "none"}, "notes_on_the_results": {"notes": ["By Löwdin's projections, Sn's valence shell holds 1.37 s and 3.28 p electrons, of which the p orbital along the axis of Vzz holds 1.09 electrons, and the two across it 1.10 each on average. These counts move charge from anions to cations, so they compare only between sites with like neighbours, and to about 0.03 electron. In our tests an imbalance of under 0.2 electron followed the gradient poorly. In a few test crystals an s electron was worth about +3.6 mm/s of shift, and a p electron −0.4.", "The remaining notes are on the crystal's structure and ground state.", "The crystal lies 73 meV per atom above another structure of this formula, one built by analogy with a form of BaCaSn, in space group Pnma too but with its atoms arranged differently.", "In r²SCAN, a gap as narrow as this crystal's is often half the real one, or less."]}, "run_times": {"this_property": ["r²SCAN single point with electric field gradients (12 atoms, 90 k-points): 23 s on 4 vCPUs (AMD EPYC).", "r²SCAN single point (12 atoms, 90 k-points): 39 s on 4 vCPUs (AMD EPYC).", "Together these used 4.1 vCPU-minutes."]}}